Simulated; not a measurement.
{"formula": "FeZr2S4", "space_group": "Cm", "property": "Bader charges", "method": {"name": "r²SCAN, with Bader's analysis of the density", "program": "our DFT code", "known_error": "In our tests on over 100 crystals, our DFT code's and VASP's mean charges of an element differed by 0.01 e in the median, and by about 0.3 e at most, in perchlorates, where our DFT code's match a calculation with all the electrons."}, "notes": ["Sites are numbered by element in the order of the structure's list, and are given only where an element's atoms differ by 0.05 e or more.", "A Bader charge is not an oxidation state: in a salt it's usually smaller, and in an alloy it also counts how the atoms share the space.", "Our own script averages the atoms' charges, and gives any maximum of the density on a bond between two like atoms of a non-metal or metalloid to those atoms.", "The remaining notes are on the crystal's structure and ground state.", "r²SCAN's large moments can open a gap in a chalcogenide or pnictide of Fe, Co or Ni that is really a metal, as FeSe is, though a real gap may also be over twice as wide.", "r²SCAN can choose the wrong magnetic order, or give one to a crystal that really has none.", "r²SCAN puts the magnetic metals Cr, Fe and Co too low in energy beside many of their compounds, so this crystal's energy above the hull may be too high."], "caution": "The crystal's structure or ground state is in some doubt; see the notes after the results.", "structure": {"cell": {"a": 13.494, "b": 3.693, "c": 6.325, "beta": 117.74}, "sites": [["Fe", "2a", 0, 0, 0], ["Zr", "2a", 0.1819, 0, 0.859], ["Zr", "2a", 0.6765, 0, 0.3302], ["S", "2a", 0.0573, 0, 0.3978], ["S", "2a", 0.3055, 0, 0.3041], ["S", "2a", 0.5501, 0, 0.8729], ["S", "2a", 0.8042, 0, 0.804]], "relaxed_in": "r²SCAN", "starting_structure": "a calculated one from the Materials Project"}, "values": {"mean_charges_e": {"Fe": 0.71, "Zr": 2.0, "S": -1.18}, "charges_of_unlike_sites_e": {"S1": -1.17, "S2": -1.13, "S3": -1.23, "S4": -1.19}, "mean_basin_volumes_Å3": {"Fe": 12.4, "Zr": 12.8, "S": 25.4}}, "ground_state": {"method": "r²SCAN", "program": "our DFT code", "energy_above_hull_meV_per_atom": 25, "magnetic_order": "antiferromagnetic"}, "notes_on_the_results": {"notes": ["The remaining notes are on the crystal's structure and ground state.", "Learned potentials relaxed some other structures of this formula and put them higher, and DFT didn't calculate them, so one may still be lower.", "A non-collinear magnetic order, of which none was calculated, is likely to be lower."]}, "run_times": {"this_property": ["Our DFT code, r²SCAN single point with Bader charges (14 atoms, 384 k-points, spin-polarised): 86 s on 16 vCPUs (AMD EPYC)."]}}